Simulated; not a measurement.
{"formula": "K3BiSc2Se6", "space_group": "C2/m", "property": "spin–orbit splittings at the band edges", "method": {"name": "r²SCAN with spin–orbit coupling", "program": "dft", "known_error": "In our tests on 11 semiconductors with no atom heavier than tellurium, r²SCAN's split-off energies were typically 5% under the measured ones (in Carrier and Wei, arXiv:cond-mat/0403409), while its gaps are usually too narrow, and its spin splittings have had only one test against measurement (Sakano et al., arXiv:1205.3005)."}, "notes": ["The bands, and so the gap, were made self-consistent with spin–orbit coupling, with no atom moved.", "The crystal has an inversion, which with time reversal keeps every level twofold, so no band's spins are split.", "Coordinates of k are in the reciprocal axes of the conventional cell.", "The remaining notes are on the crystal's structure and ground state.", "With spin–orbit coupling a gap in r²SCAN+rVV10 is usually too narrow, so it needn't be nearer the real one than the gap without."], "caution": "The crystal's structure or ground state is in some doubt; see the notes after the results.", "structure": {"cell": {"a": 7.075, "b": 12.253, "c": 7.877, "beta": 107.47}, "sites": [["K", "2a", 0, 0, 0], ["K", "4g", 0, 0.339, 0], ["Bi", "2d", 0, 0.5, 0.5], ["Sc", "4h", 0, 0.1674, 0.5], ["Se", "4i", 0.2147, 0, 0.7007], ["Se", "8j", 0.2438, 0.3239, 0.7027]], "relaxed_in": "r²SCAN+rVV10", "starting_structure": "a calculated one from the Alexandria database"}, "values": {"r²SCAN_gap_without_the_coupling_eV": 2.34, "r²SCAN_gap_with_the_coupling_eV": 2.18, "valence_top_at": "near k = (0.2, 0.01, −0.1)", "conduction_bottom_at": "near k = (0.17, 0, −0.33)", "valence_spin_splitting_meV": 0, "valence_spin_splitting_coefficient_α_eV_Å": 0, "conduction_spin_splitting_meV": 0, "conduction_spin_splitting_coefficient_α_eV_Å": 0}, "ground_state": {"method": "r²SCAN+rVV10", "program": "dft", "energy_above_hull_meV_per_atom": 6, "magnetic_order": "none"}, "notes_on_the_results": {"notes": ["Without the coupling, neither edge is a threefold level that lies clear of the other bands, so no split-off energy is given.", "The remaining notes are on the crystal's structure and ground state.", "Spin–orbit coupling narrows the gap in r²SCAN+rVV10 little, if at all. In our tests on such compounds of Pb, Bi or Po, that gap was typically 20 to 30% narrower than HSE06's, which may itself be too wide."]}, "run_times": {"this_property": ["r²SCAN single point, 2 runs (12 atoms): 10 s (30 k-points) and 27 s (135 k-points) on 4 vCPUs (Intel Xeon).", "r²SCAN single point with band energies (12 atoms, 30 k-points, bands at 78 k-points): 13 s on 16 vCPUs (Intel Xeon).", "r²SCAN single point with band energies, 3 runs (12 atoms, 30 k-points): from 11 s (bands at 5 k-points) to 21 s (bands at 34 k-points) on 4 vCPUs (Intel Xeon), summing to 50 s.", "r²SCAN+SOC single point with band energies (12 atoms, 30 k-points, with a search for the band edges over many further k-points): 31 s on 16 vCPUs (Intel Xeon).", "Together these used 18 vCPU-minutes."]}}